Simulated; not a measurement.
{"formula": "Cu0.492Au0.508", "space_group": "Fm-3m", "property": "random alloy", "of": {"alloy": "Cu1-xAux", "x": 0.508}, "method": {"name": "r²SCAN on a special quasirandom cell of 63 atoms, at 0 K and without the entropy of mixing", "program": "The DFT code, and icet 4.0 for the arrangement", "known_error": "In our tests on six alloys of two metals, the mixing energy missed the measured or fitted one by 17 meV per atom on average, and by 48 in Cu–Au."}, "notes": ["Neither end member was found to have moments, and the cell was calculated without spin.", "The distances are means over each shared site's 12 nearest atoms.", "The formation energy is relative to fcc Au and fcc Cu.", "Our list of phases has no other structure of this formula, so none was compared."], "structure": {"cell": {"a": 3.895}, "sites": [[{"Cu": 0.492, "Au": 0.508}, "4a", 0, 0, 0]], "relaxed_in": "r²SCAN", "starting_structure": "one between the relaxed Cu and Au, both begun in the structure of Cu, which is a measured one from the Crystallography Open Database"}, "values": {"mixing_energy_meV_per_atom": -5.4, "interaction_parameter_eV_per_shared_site": -0.022, "formation_energy_eV_per_atom": -0.005, "density_g_per_cm3": 14.77, "volume_Å3_per_atom": 14.77, "volume_above_vegards_law_percent": 3.1, "mean_nearest_neighbour_distances_Å": {"Cu–Cu": 2.71, "Cu–Au": 2.74, "Au–Au": 2.84}}, "ground_state": {"method": "r²SCAN", "program": "dft", "energy_above_hull_meV_per_atom": 50}, "notes_on_the_results": {"notes": ["Among measured and predicted phases the hull is of CuAu (P4/mmm) and Cu2Au3 (I4/mmm), and lies 55 meV per atom below the end members in this structure, from which the mixing energy is taken.", "The mixing energy takes the end members on their usual meshes, and would be −4.2 meV per atom with them on the cell's own k-points. In our tests on small cells of metals, the k-points left errors of up to 4 meV per atom in the mixing energy.", "The structure is the supercell's average, in Cu's symmetry, and the atoms lie up to 0.26 Å from its sites. A learned potential took the relaxation's first steps, and DFT finished it."]}, "run_times": {"this_property": ["r²SCAN single point, 9 runs (1 atom): from 1 s (9×9×9 k-mesh, spin-polarised) to 19 s (7,560 k-points) on 4 vCPUs, summing to 47 s.", "r²SCAN single point (63 atoms, 120 k-points): 52 min on 16 vCPUs (AMD EPYC).", "r²SCAN relaxation, 6 runs (1 atom): from 4 s (20×20×20 k-mesh, 4 steps) to 11 s (23×23×23 k-mesh, 4 steps) on 4 vCPUs (Intel Xeon), summing to 36 s.", "r²SCAN relaxation (63 atoms, 48 k-points, 5 steps): 30 min on 16 vCPUs (AMD EPYC).", "r²SCAN single point with band energies, 2 runs (1 atom): 2 s (16×16×16 k-mesh, bands at 515 k-points) and 2 s (14×14×14 k-mesh, bands at 332 k-points) on 4 vCPUs (Intel Xeon).", "The learned potential PET-MAD, first guess at the structure, which DFT may not use (1 atom): 13 s on 4 vCPUs (AMD EPYC).", "The learned potential PET-MAD, relaxations of the shaken end members, with the choice of their supercell (63 atoms): 36 s on 4 vCPUs (AMD EPYC).", "icet and the learned potential PET-MAD, search for a special quasirandom structure, and its relaxation to start DFT from (63 atoms): 37 s on 4 vCPUs (AMD EPYC).", "Together these used 22 vCPU-hours.", "Its runs, timed or not, include those on its pure end members."]}}